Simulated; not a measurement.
{"formula": "YAsO4", "space_group": "I4_1/amd", "property": "orbital make-up of the electronic states", "method": {"name": "r²SCAN, with Löwdin's projections of the states", "program": "our DFT code", "known_error": "In our tests on 61 crystals, our DFT code and VASP agreed within 0.05 eV on a centre and 1 point on a share nine times in ten, but another choice of orbitals often changes a share by 10 to 60% of itself, and typically moves a centre by 0.1 eV, or by 0.3 for an early metal's d and 0.7 for a metal's p."}, "notes": ["Our DFT code projects the states on free atoms' orbitals, made orthogonal by Löwdin's method, and our own script averages over energy, so counts and shares are approximate.", "A shell's centre is the mean energy of the middle 80% of its filled states, over all its element's atoms, and its marks are the means around their 10% and 90% points. Its count includes its share of the bonds, so a formally empty shell has one too.", "What a shell has below the lowest energy that is counted, as in the 2s bands of N, O and F, is left out, so its count can be short.", "Energies are from the valence-band top, and states are counted down to −12 eV, or −17 for As 4s. A shell may have gaps between its marks, so its centre is a mean and needn't be a level. Weight in a distant band can pull a mark far out, and the centre too.", "The shares of the highest filled and the lowest empty state are means over any states that are degenerate with them. Those within 0.3 eV can differ, since a flatter band nearby can outweigh that state.", "The d shell of Y is wide enough to take in part of the neighbours' states, so its weight in the filled states can be too high.", "The remaining notes are on the crystal's structure and ground state.", "The gap in r²SCAN is typically 20 to 30% too narrow, by our tests."], "caution": "Some of these results are doubtful; see the notes after them.", "values": {"filled_shells": {"Y 4d": {"electrons_per_atom": 1.1, "centre_eV": -2.69, "lower_mark_eV": -5.5, "upper_mark_eV": -0.9}, "As 4s": {"electrons_per_atom": 0.5, "centre_eV": -7.86, "lower_mark_eV": -8.2, "upper_mark_eV": -7.3}, "As 4p": {"electrons_per_atom": 1.2, "centre_eV": -4.37, "lower_mark_eV": -4.9, "upper_mark_eV": -3.0}, "O 2p": {"electrons_per_atom": 4.9, "centre_eV": -1.98, "lower_mark_eV": -5.1, "upper_mark_eV": -0.4}}, "shares_within_0.3_eV_of_the_valence_band_top_percent": {"O 2p": 98, "Y 4d": 1, "the rest": 1}, "shares_within_0.3_eV_of_the_conduction_band_bottom_percent": {"As 4s": 27, "O 2p": 20, "Y 4d": 7, "the rest": 46}, "shares_of_the_highest_filled_state_percent": {"O 2p": 99, "the rest": 1}, "shares_of_the_lowest_empty_state_percent": {"As 4s": 27, "O 2p": 17, "Y 4d": 6, "the rest": 49}}, "structure": {"origin_choice": 2, "cell": {"a": 7.066, "c": 6.298}, "sites": [["Y", "4a", 0, 0.75, 0.125], ["As", "4b", 0, 0.25, 0.375], ["O", "16h", 0, 0.0686, 0.2009]], "relaxed_in": "r²SCAN", "starting_structure": "a calculated one from the Materials Project"}, "ground_state": {"method": "r²SCAN", "program": "our DFT code", "energy_above_hull_meV_per_atom": 0, "magnetic_order": "none"}, "notes_on_the_results": {"notes": ["The rest of the states lies in shells that aren't named, such as most elements' outer s, or in no orbital, as between the atoms. At the conduction-band bottom it is so large that the named shells are a poor description. Most metals' empty p shells aren't projected on, so their neighbours' counts and shares take in part of that weight."]}, "run_times": {"this_property": ["Our DFT code, r²SCAN single point with density of states (12 atoms, 6×6×6 k-mesh, 12×12×12 k-mesh for the density of states): 6 s on 16 vCPUs (AMD EPYC)."]}}